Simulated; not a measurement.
{"formula": "AgMnAs2O7", "space_group": "C2", "property": "phonon spectrum", "method": {"name": "harmonic phonons by finite displacements in r²SCAN+U", "program": "Our DFT code for the forces and phonopy 4.13 for the interpolation, with our own scripts for the force constants and sums", "known_error": "In our tests of r²SCAN, 11 of 136 crystals with a measured structure had an imaginary mode, and in 7 crystals whose lowest mode was at 20i to 73i cm⁻¹, VASP's lay within 9 cm⁻¹ of it."}, "notes": ["The force constants are from frozen waves at 6 distinct wavevectors, on a superlattice that is at least 9 Å across.", "The zone's boundary is listed only where a wave doubles the cell.", "The dispersion's lines are in the reciprocal axes of the conventional cell, and run from Γ up to the wave that doubles the primitive cell. A point with * is interpolated, which is least sure for the lowest branches, and can make a real mode imaginary. On a superlattice under 10 Å across, a low mode with * can be off by half or more, as one was in our test of HfVGe. Without the LO–TO splitting, its longitudinal modes may be too low at ζ = 0, and any interpolated point is less sure.", "A negative frequency is an imaginary one.", "Wavevectors q are in the reciprocal axes of the conventional cell. After ≡ comes the shortest equivalent one.", "The remaining notes are on the crystal's structure and ground state.", "In our tests on oxides, the gap in r²SCAN with a U missed measured ones by 0.5 eV on average, and was about as often too wide as too narrow.", "r²SCAN+U can choose the wrong magnetic order, or give one to a crystal that really has none."], "caution": "Some of these results are doubtful; see the notes after them.", "values": {"has_imaginary_modes": true, "most_imaginary_frequency_cm-1": -57, "most_imaginary_at": "q = (1, 0, 0) ≡ (0, 1, 0)", "highest_frequency_cm-1": 913, "optical_frequencies_at_gamma_cm-1": [58, 95, 111, 133, 138, 153, 181, 205, 211, 226, 249, 258, 292, 305, 327, 327, 334, 374, 381, 392, 437, 514, 522, 697, 760, 774, 847, 848, 866, 876], "frequencies_at_zone_boundary_cm-1": {"q = (1, 0, 0) ≡ (0, 1, 0)": [-57, 53, 72, 100, 117, 118, 119, 135, 155, 161, 181, 222, 222, 241, 256, 282, 302, 311, 322, 338, 384, 388, 410, 445, 499, 543, 697, 759, 795, 824, 840, 865, 909], "q = (1, 0, 1/2) ≡ (0, 1, 1/2)": [41, 58, 80, 98, 107, 131, 136, 146, 158, 183, 202, 227, 228, 239, 246, 270, 275, 279, 334, 379, 381, 391, 424, 454, 470, 546, 736, 742, 809, 819, 861, 877, 888], "q = (0, 0, 1/2)": [49, 58, 92, 107, 109, 117, 129, 136, 139, 181, 192, 202, 230, 233, 242, 260, 266, 287, 356, 367, 379, 408, 415, 455, 472, 535, 741, 757, 782, 816, 863, 866, 913], "q = (1/2, 1/2, 0)": [52, 58, 86, 95, 104, 113, 134, 141, 158, 173, 178, 211, 225, 240, 270, 280, 296, 322, 331, 352, 363, 382, 416, 461, 470, 545, 732, 736, 814, 825, 850, 868, 891], "q = (1/2, 1/2, 1/2)": [52, 73, 83, 90, 104, 125, 135, 151, 165, 181, 197, 209, 219, 228, 246, 254, 278, 327, 353, 360, 378, 398, 412, 437, 508, 525, 695, 768, 780, 850, 854, 866, 885]}, "dispersion_cm-1": {"(ζ, 0, 0)": {"ζ = 0": [0, 0, 0, 58, 95, 111, 133, 138, 153, 181, 205, 211, 226, 249, 258, 292, 305, 327, 327, 334, 374, 381, 392, 437, 514, 522, 697, 760, 774, 847, 848, 865, 876], "ζ = 1/2*": [43, 54, 79, 96, 105, 113, 132, 145, 160, 166, 180, 206, 228, 244, 268, 279, 298, 319, 333, 356, 365, 377, 418, 462, 467, 547, 729, 742, 812, 822, 851, 863, 897], "ζ = 1": [-57, 53, 72, 100, 117, 118, 119, 135, 155, 161, 181, 222, 222, 241, 256, 282, 302, 311, 322, 338, 384, 388, 410, 445, 499, 543, 697, 759, 795, 824, 840, 865, 909]}, "(0, ζ, 0)": {"ζ = 0": [0, 0, 0, 58, 95, 111, 133, 138, 153, 181, 205, 211, 226, 249, 258, 292, 305, 327, 327, 334, 374, 381, 392, 437, 514, 522, 697, 760, 774, 847, 848, 865, 876], "ζ = 1/2*": [-29, 43, 65, 78, 101, 114, 132, 138, 147, 184, 194, 215, 219, 247, 257, 287, 306, 316, 318, 334, 380, 383, 404, 442, 507, 532, 696, 762, 784, 834, 844, 866, 892], "ζ = 1": [-57, 53, 72, 100, 117, 118, 119, 135, 155, 161, 181, 222, 222, 241, 256, 282, 302, 311, 322, 338, 384, 388, 410, 445, 499, 543, 697, 759, 795, 824, 840, 865, 909]}, "(0, 0, ζ)": {"ζ = 0": [0, 0, 0, 58, 95, 111, 133, 138, 153, 181, 205, 211, 226, 249, 258, 292, 305, 327, 327, 334, 374, 381, 392, 437, 514, 522, 697, 760, 774, 847, 848, 865, 876], "ζ = 1/12*": [-14, 26, 33, 60, 97, 113, 133, 137, 152, 183, 203, 212, 230, 246, 255, 286, 305, 320, 323, 341, 375, 386, 394, 438, 509, 525, 699, 761, 774, 840, 855, 864, 878], "ζ = 1/4*": [22, 53, 67, 86, 105, 128, 134, 137, 143, 182, 194, 206, 231, 244, 255, 263, 292, 299, 324, 359, 381, 400, 404, 442, 492, 532, 716, 768, 772, 828, 859, 867, 894], "ζ = 1/2": [49, 58, 92, 107, 109, 117, 129, 136, 139, 181, 192, 202, 230, 233, 242, 260, 266, 287, 356, 367, 379, 408, 415, 455, 472, 535, 741, 757, 782, 816, 863, 866, 913]}}, "density_of_states": {"bin_width_cm-1": 50, "percent_of_modes": [2, 10, 12, 8, 10, 8, 7, 8, 5, 3, 4, 0, 0, 0, 3, 5, 5, 8, 1], "percent_imaginary": 0.3}, "mean_frequency_cm-1": null, "zero_point_energy_meV_per_atom": null, "vibrational_entropy_J_per_K_mol_atoms": null, "isochoric_heat_capacity_J_per_K_mol_atoms": null}, "structure": {"cell": {"a": 6.847, "b": 8.619, "c": 4.747, "beta": 98.81}, "sites": [["Ag", "2a", 0, 0, 0], ["Mn", "2a", 0, 0.3879, 0], ["As", "4c", 0.2195, 0.7268, 0.4156], ["O", "2b", 0, 0.8094, 0.5], ["O", "4c", 0.1262, 0.2165, 0.2759], ["O", "4c", 0.1741, 0.5605, 0.2444], ["O", "4c", 0.2203, 0.3755, 0.7938]], "relaxed_in": "r²SCAN+U (U = 1.7 eV on Mn)", "starting_structure": "a calculated one from the Open Quantum Materials Database"}, "ground_state": {"method": "r²SCAN+U", "program": "our DFT code", "energy_above_hull_meV_per_atom": 24, "magnetic_order": "antiferromagnetic", "kind_of_order_is_decided_in_this_method": false}, "notes_on_the_results": {"notes": ["No Born charges could be had, so the LO–TO splitting is left out near Γ, and the top of each band of modes may be too low. So may the highest frequency, and any gap between the bands may be too wide or not be real.", "There are imaginary modes at 1 of the 6 wavevectors that were calculated. The lowest calculated mode is 57i cm⁻¹ at the zone-boundary point q = (1, 0, 0) ≡ (0, 1, 0). It has 52% of its kinetic energy on O and 46% on As. O moves furthest. So the crystal would distort at 0 K, unless zero-point motion prevents it. Heat can make such a structure stable, which harmonic phonons can't show.", "The sums over the modes don't count as values, since they need every mode to be real. With every imaginary mode, which is 0.3% of all, taken as a real one of the same size, the sums over the zone give a mean frequency of 368 cm⁻¹, a zero-point energy of 68.4 meV per atom, and at 298 K an entropy of 22.0 and a heat capacity of 18.7 J/(K·mol of atoms). The lowest gap in the spectrum runs from 514 to 520 cm⁻¹.", "The forces are those of its calculated antiferromagnetic order at 0 K.", "The remaining notes are on the crystal's structure and ground state.", "The magnetic order is undecided, since the lowest states are too close to rank with confidence.", "The gap depends on the order: in r²SCAN+U and on the same k-points, another state, with a net moment of 4.0 μB per formula unit, has a gap that is 0.20 eV narrower."]}, "run_times": {"this_property": ["Our DFT code, r²SCAN+U single point, 155 runs (spin-polarised): from 23 s (22 atoms, 192 k-points) to 4.5 min (44 atoms, 96 k-points) on 16 vCPUs, summing to 2.7 h.", "Our DFT code, PBEsol+U single point, 4 runs (22 atoms, spin-polarised): from 9 s (24 k-points, light settings) to 23 s (36 k-points) on 4 vCPUs (AMD EPYC), summing to 60 s.", "Our DFT code, PBEsol+U single point (22 atoms, 320 k-points, spin-polarised): 25 s on 16 vCPUs (AMD EPYC).", "Our DFT code, PBEsol+U search for the lowest filling of the orbitals, 2 runs (22 atoms, 12 k-points, spin-polarised, light settings): 9 to 10 s each on 4 vCPUs (AMD EPYC).", "Our DFT code, PBEsol+U relaxation, 2 runs (22 atoms, spin-polarised): 19 s (147 k-points, 2 steps) and 32 s (75 k-points, 9 steps) on 16 vCPUs (AMD EPYC).", "Our DFT code, PBEsol+U single point with band energies (22 atoms, 320 k-points, bands at 222 k-points, spin-polarised): 1.7 min on 16 vCPUs (AMD EPYC).", "phonopy, phonon spectrum and thermal properties from given force constants (11 atoms): 2 s on 4 vCPUs (Intel Xeon).", "phonopy, phonon density of states from given force constants (11 atoms): 2 s on 4 vCPUs (Intel Xeon).", "phonopy, phonon dispersion from given force constants (11 atoms): 1 s on 4 vCPUs (Intel Xeon).", "Together these used 45 vCPU-hours."]}}